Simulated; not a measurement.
{"formula": "PdSeO4", "space_group": "C2/c", "property": "point defect", "of": {"defect": "Co on Pd's site"}, "method": {"name": "r²SCAN supercell at one k-point, searched from several starting structures in PBEsol, relaxed in VASP, given its energies by single points in our DFT code, corrected for its size, and set against HSE06's band edges", "program": "VASP 6.6.1 for the supercells' structures, with our DFT code for their energies, our DFT code for the band edges and the permittivity, and pydefect 0.10.1 for the correction", "known_error": "Twenty-nine levels of Ti to Cu, nearly all in tetrahedral semiconductors, were 0.2 eV from measured ones on average, but both in gaps of over 3.5 eV were 0.8 too high; formation energies were 0.5 eV off for Schottky and Frenkel pairs, nearly all in halides, and a like calculation of neutral oxygen vacancies was 0.8 eV off. All those tests but the oxygen vacancies' had VASP's energies for the supercells, and not our DFT code's. The cells weren't relaxed again in our DFT code, which would usually change the energies only slightly."}, "notes": ["Charges from +3 to −3 were calculated, in a supercell of 48 atoms whose images lie 9.9 Å apart. There, at one mean-value k-point, away from Γ, VASP relaxed 38 defect structures with PBEsol, and then, with r²SCAN, the best at each charge that the defect held. A relaxation stops, often at its first step in the second functional, once it is predicted to gain under 4 meV more in the first or 8 meV in the second, and that gain is counted. One that runs out of steps may have up to 50 meV left. The size correction (after Kumagai and Oba) uses a static permittivity of 4.9 to 6.6 by axis.", "Where Co has a partly filled d or f shell, its levels are less sure, since r²SCAN misplaces such a shell.", "The remaining notes are on the crystal's structure and ground state.", "In our tests on compounds of Rh, Ir, Pd, Pt or Au with oxygen or a halogen, the gap in r²SCAN was typically 30 to 50% narrower than HSE06's, which may itself be too wide."], "caution": "Some of these results are doubtful; see the notes after them.", "values": {"host_band_gap_eV": 3.3, "stable_charges": null, "transition_levels": [{"charges": "0/-1", "above_valence_band_eV": null, "below_conduction_band_eV": null}, {"charges": "-1/-2", "above_valence_band_eV": null, "below_conduction_band_eV": null}], "formation_energy_with_fermi_level_at_valence_band_top_eV": {"+1": 0.97, "0": 0.65, "-1": null, "-2": 6.9}, "formation_energy_with_fermi_level_in_mid_gap_eV": 0.65, "growth_for_these_energies": {"chemical_potentials_from_elements_at_0_K_eV": {"Co": -3.1, "Pd": -1.06}, "in_equilibrium_with": ["the phases into which the crystal would decompose, in its place", "solid PdO₂ (structure by analogy)", "solid Co₂O₃ (structure by analogy)", "solid Pd₂O₃ from OQMD"]}, "unpaired_electrons": {"0": 3, "-1": 2, "-2": 1}}, "structure": {"cell": {"a": 7.961, "b": 5.883, "c": 7.925, "beta": 96.81}, "sites": [["Pd", "4c", 0.25, 0.25, 0], ["Se", "4e", 0, 0.0712, 0.25], ["O", "8f", 0.0186, 0.2311, 0.0799], ["O", "8f", 0.1766, 0.0809, 0.7827]], "relaxed_in": "r²SCAN", "starting_structure": "a calculated one from the Materials Project"}, "ground_state": {"method": "r²SCAN", "program": "our DFT code", "energy_above_hull_meV_per_atom": 77, "magnetic_order": "none"}, "notes_on_the_results": {"notes": ["Aligned by the mean electrostatic potential, HSE06's valence-band top lies 0.95 eV below r²SCAN's, and its conduction-band bottom 0.72 eV above r²SCAN's, whose gap is 1.63 eV with the supercell's settings. Unless it is said below, a deep level stays put while those edges move, so its depth changes by that edge's shift.", "The formation energies and levels are from single points in our DFT code with r²SCAN, at the same k-point, on the structures that VASP relaxed: the perfect cell's and the defect's at charges of +1, 0, −1, −2 and −3. The elements' energies are our DFT code's too, as the chemical potentials are. The structures, the spins, the orbitals that decide which states count and the relaxation that follows a capture are VASP's. So are r²SCAN's own gap and band edges above.", "No positive state was found to be stable in the gap (though the crossing (+1/0) lies only 0.32 eV inside the valence band).", "At a charge of 0, with three unpaired electrons and 92% of the atoms' spin on one Co, it has 4 O at 1.97 Å, where Pd had 4 O at 2.02 Å. At a charge of −2, with one unpaired electron and 85% of the atoms' spin on one Co, it has 4 O at 1.76 to 1.97 Å, where Pd had 4 O at 2.02 Å, and lies 0.5 Å off the site, and one O atom has moved 1.4 Å off its site.", "By these energies the crystal can't form from O₂ at 1000 K and 1 bar (−1.10 eV for O), so, of the growths that its competing phases allow, the one that needs the least of that gas is taken, whether or not it is the best. These energies put the crystal 77 meV per atom above its competing phases of other formulas, so it is taken as level with them, which narrows the chemical potentials' range or fixes them.", "The following capture's numbers are only for information, and aren't settled, since the energy of one of its two charges isn't. At a charge of −2 the defect can capture a hole from the valence-band top, which frees 2.76 eV. Its luminescence isn't settled, since with the atoms held the charge of −1 came out below its relaxed state, so these numbers are only for information. The relaxation is −0.49 eV within the cell, and −0.42 eV with the correction for its size, which would put the emission's peak at 3.18 eV. This capture is at the level (−1/−2), 2.76 eV above the valence-band top and 0.54 eV below the conduction-band bottom. That isn't among the levels above, since the state at a charge of −1 misses being stable by 0.36 eV where it comes nearest. In that state, with two unpaired electrons and 70% of the atoms' spin on one Co, it has 4 O at 1.63 to 1.93 Å, where Pd had 4 O at 2.02 Å, and lies 0.4 Å off the site, and one O atom has moved 1.0 Å off its site.", "At a charge of −1 the search missed a lower structure, that of the next charge, so its energy and levels aren't settled.", "These numbers aren't settled, and are only for information. The charges that came out stable are 0 and −2. With the Fermi level at the valence-band top, the formation energy came out at 4.14 eV at a charge of −1. Counted from the valence-band top, the runs put the level (0/−2) at 3.12 eV.", "With the Fermi level at the valence-band top, the formation energy is 11.67 eV at a charge of −3. By these runs that charge is never stable, and in a larger cell the defect may not keep it.", "No growth is in equilibrium with so unstable a crystal. Its own atoms' chemical potentials are on average 0.08 eV higher than those that are used, and one element's may be many times that, which would shift the formation energies, but not the levels.", "At a charge of +1, where it isn't stable, the last carriers may be the band's own, which only so small a cell holds near the defect. Only the nearest neighbours are listed, so longer bonds may be left out. In such a compound of Pd, HSE06's gap may be too wide as well as too narrow, and the levels' depths err with it. The edges' error also passes into the formation energies of charged states, and of those with a shallow or localised carrier.", "The remaining notes are on the crystal's structure and ground state.", "Learned potentials relaxed some other structures of this formula and put them higher, and DFT didn't calculate them, so one may still be lower."]}, "run_times": {"this_property": ["Our DFT code, r²SCAN single point, 7 runs: from 10 s (12 atoms, 48 k-points) to 91 s (48 atoms, 1 k-point, spin-polarised, charged cell) on 4 vCPUs (Intel Xeon), summing to 5.6 min.", "Our DFT code, HSE06 single point with band energies (12 atoms, 48 k-points, bands at 6 k-points): 73 s on 16 vCPUs (AMD EPYC).", "Our DFT code, r²SCAN single point with band energies (12 atoms, 108 k-points, bands at 4 k-points): 9 s on 4 vCPUs (AMD EPYC).", "Our DFT code, r²SCAN DFPT Γ-point phonons, permittivity and Born charges with their ground state (12 atoms, 96 k-points, further k-points of its own for the field's response): 41 s on 16 vCPUs (Intel Xeon).", "pydefect, finite-size charge corrections, 40 runs: 2 to 4 s each on 4 vCPUs, summing to 1.8 min.", "Its runs, timed or not, include those on the perfect crystal, and any on an element, but not those behind its hull of competing phases."]}}